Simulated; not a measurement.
{"formula": "Ti2Ni2Zn", "space_group": "Immm", "property": "orbital make-up of the electronic states", "method": {"name": "r²SCAN, with Löwdin's projections of the states", "program": "our DFT code", "known_error": "In our tests on 61 crystals, our DFT code and VASP agreed within 0.05 eV on a centre and 1 point on a share nine times in ten, but another choice of orbitals often changes a share by 10 to 60% of itself, and typically moves a centre by 0.1 eV, or by 0.3 for an early metal's d and 0.7 for a metal's p."}, "notes": ["Our DFT code projects the states on free atoms' orbitals, made orthogonal by Löwdin's method, and our own script averages over energy, so counts and shares are approximate.", "A shell's centre is the mean energy of the middle 80% of its filled states, over all its element's atoms, and its marks are the means around their 10% and 90% points. Its count includes its share of the bonds, so a formally empty shell has one too.", "In our tests against measurement (in arXiv:1505.05245 and arXiv:2007.11150), r²SCAN put the d states of Zn and Cd 1.6 to 3.2 eV too high.", "Energies are from the Fermi level, and states are counted down to −12 eV, or −17 for Ti 3d and Zn 3d. A shell may have gaps between its marks, so its centre is a mean and needn't be a level. Weight in a distant band can pull a mark far out, and the centre too.", "Densities of states are of both spins, and are converged to about 5%, except beside narrow peaks and in dips. Those at the Fermi level are averaged over about 0.1 eV, so beside a steep edge they take in its tail.", "The rest of the states lies in shells that aren't named, such as most elements' outer s, or in no orbital, as between the atoms. Most metals' empty p shells aren't projected on, so their neighbours' counts and shares take in part of that weight."], "structure": {"cell": {"a": 4.003, "b": 4.944, "c": 6.91}, "sites": [["Ti", "4i", 0, 0, 0.2986], ["Ni", "4g", 0, 0.2692, 0], ["Zn", "2b", 0, 0.5, 0.5]], "relaxed_in": "r²SCAN", "starting_structure": "a calculated one from the Alexandria database"}, "values": {"filled_shells": {"Ti 3d": {"electrons_per_atom": 3.0, "centre_eV": -2.02, "lower_mark_eV": -4.4, "upper_mark_eV": -0.3}, "Ni 3d": {"electrons_per_atom": 8.8, "centre_eV": -2.71, "lower_mark_eV": -3.8, "upper_mark_eV": -1.5}, "Zn 3d": {"electrons_per_atom": 9.9, "centre_eV": -7.52, "lower_mark_eV": -7.7, "upper_mark_eV": -7.2}}, "states_at_the_fermi_level_per_eV_per_atom": 1.02, "mean_states_per_eV_per_atom_in_ranges_from_the_fermi_level": {"−1.5 to 0 eV": 0.71, "−0.3 to 0 eV": 0.67, "0 to 0.3 eV": 1.21, "0 to 1.5 eV": 1.07}, "shares_at_the_fermi_level_percent": {"Ti 3d": 62, "Ni 3d": 25, "the rest": 13}, "states_at_the_fermi_level_per_eV_per_atom_of_its_element": {"Ti 3d": 1.57, "Ni 3d": 0.63, "Zn 3d": 0.015}}, "ground_state": {"method": "r²SCAN", "program": "our DFT code", "energy_above_hull_meV_per_atom": 64, "magnetic_order": "none"}, "notes_on_the_results": {"notes": ["Within 1.5 eV of the Fermi level the density of states, per eV and atom and averaged over about 0.1 eV, is highest (1.34) at +0.95 eV. Within 1.5 eV of the Fermi level it is lowest (0.58) at −0.25 eV.", "The remaining notes are on the crystal's structure and ground state.", "Another structure of this formula, one from Alexandria in space group P4/mbm, lies 59 meV per atom below the crystal."]}, "run_times": {"this_property": ["Our DFT code, r²SCAN single point with density of states (5 atoms, 11×11×11 k-mesh, 21×21×21 k-mesh for the density of states): 29 s on 16 vCPUs (Intel Xeon)."]}}